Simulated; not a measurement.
{"formula": "Sc2CoRh", "space_group": "Fm-3m", "property": "plasma frequency and Fermi velocity", "method": {"name": "r²SCAN", "program": "The DFT code and BoltzTraP2 26.3.1", "known_error": "In our tests on 28 metals, its plasma frequencies missed the measured ones by 13% in the median and were mostly too high, most of all in the magnets Fe and FeSn, at 1.7 and 2.6 times the measured."}, "notes": ["BoltzTraP2 interpolated the bands from 990 irreducible k-points. The sums over the Fermi surface are at 300 K, without spin–orbit coupling, averaged over magnetic domains. The plasma frequency is Drude's, unscreened. All electrons are taken to have one mean free path λ, which isn't calculated. Correlations that make electrons heavier are left out.", "These are the figures of the magnetic order that is given, and can change much with that order.", "The remaining notes are on the crystal's structure and ground state.", "r²SCAN puts the magnetic metals Cr, Fe and Co too low in energy beside many of their compounds, so one that has been made can seem unstable, most of all where that element is among its competing phases.", "r²SCAN can give a metal moments that are too large, or that the real one lacks, and can choose the wrong order."], "caution": "The crystal's structure or ground state is in some doubt; see the notes after the results.", "structure": {"cell": {"a": 6.366}, "sites": [["Sc", "8c", 0.25, 0.25, 0.25], ["Co", "4a", 0, 0, 0], ["Rh", "4b", 0.5, 0.5, 0.5]], "relaxed_in": "r²SCAN", "starting_structure": "a calculated one from the Alexandria database"}, "values": {"plasma_frequency_eV": 3.98, "rms_fermi_velocity_1e5_m_per_s": 6.05, "resistivity_times_mean_free_path_1e-16_ohm_m2": 19.4}, "ground_state": {"method": "r²SCAN", "program": "dft", "energy_above_hull_meV_per_atom": 10, "magnetic_order": "antiferromagnetic"}, "notes_on_the_results": {"notes": ["On their own k-mesh, these sums have 0.27 states per eV and atom at the Fermi level.", "The remaining notes are on the crystal's structure and ground state.", "The crystal lies 10 meV per atom above another structure of this formula, one from Alexandria in space group P4/mmm.", "In its magnetic order, a distortion strains the crystal by up to 0.4%, which is averaged out in the structure that is given."]}, "run_times": {"this_property": ["r²SCAN single point with band energies, 8 runs (8 atoms, 640 k-points, spin-polarised): from 12 s (bands at 390 k-points) to 21 s (bands at 495 k-points) on 16 vCPUs (AMD EPYC), summing to 2.3 min.", "BoltzTraP2, band interpolation and Boltzmann transport, 4 runs (8 atoms, 10 bands): from 10 s (72 irreducible k-points) to 16 s (990 irreducible k-points) on 4 vCPUs (AMD EPYC), summing to 46 s.", "Together these used 40 vCPU-minutes."]}}